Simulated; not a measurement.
{"formula": "YAl3N4", "space_group": "Cm", "property": "core-level shift in X-ray photoemission", "of": {"line": "Y 3d", "reference": "yttrium, in space group 194"}, "method": {"name": "r²SCAN without spin–orbit coupling, with a core electron taken out of one atom in a supercell of 64 atoms, and the valence electrons relaxed (ΔSCF). Our own script subtracts the reference crystal's result", "program": "VASP 6.6.1, with our DFT code and pydefect 0.10.1 for a charged supercell's images", "known_error": "In our tests on 31 lines of mostly covalent crystals with a gap and no oxygen or halogen, it missed the measured shifts by 0.3 eV on average, usually too high, and by about 0.9 in diamond, AlN and ZnS, while in ionic oxides most shifts were about 1 eV too high."}, "notes": ["The hole leaves the supercell charged. The screening part includes a correction of +0.44 eV for its periodic images, with the electrons' permittivity of 4.8 to 5.2 that our DFT code gives in r²SCAN.", "Counted from the valence band's top, as the known error's measurements of such crystals are too, a shift tells as much of that top as of the atom's charge. Counted from the Fermi level, as most spectra are, the line would lie higher by up to that top's real distance from the conduction band. The top is r²SCAN's, whose error differs between kinds of state, so a small shift between two crystals with unlike tops may be the functional's.", "A positive shift is a higher binding energy than the reference's. The initial-state part is from the level's depth in the ground state, and the screening part is positive where the hole is screened less well than in the reference. Satellites, vibrations and surfaces are left out.", "The level's depth is from the crystal's own cell, and the screening part from two runs of the supercell with the same settings, with the hole and without. There the hole's atom is a species of its own, and the others may have softer PAW files.", "The reference was calculated at its measured structure.", "The remaining notes are on the crystal's structure and ground state.", "The gap in r²SCAN is typically 20 to 30% too narrow, by our tests."], "values": {"binding_energy_from_the_valence_band_top_eV": 153.99, "binding_energy_shift_eV": -1.81, "initial_state_part_eV": -3.7, "screening_part_eV": 1.89, "counted_from": "the valence band's top", "reference_counted_from": "the Fermi level"}, "structure": {"cell": {"a": 11.845, "b": 3.27, "c": 5.734, "beta": 118.32}, "sites": [["Y", "2a", 0, 0, 0], ["Al", "2a", 0.236, 0, 0.8851], ["Al", "2a", 0.4981, 0, 0.4855], ["Al", "2a", 0.7509, 0, 0.4139], ["N", "2a", 0.0531, 0, 0.6809], ["N", "2a", 0.3038, 0, 0.2897], ["N", "2a", 0.5733, 0, 0.2668], ["N", "2a", 0.7878, 0, 0.784]], "relaxed_in": "r²SCAN", "starting_structure": "an ordered model of a disordered alloy, made by putting other elements into a structure from the Materials Project or the Crystallography Open Database and relaxing it with the learned potential PET-OMat"}, "ground_state": {"method": "r²SCAN", "program": "our DFT code", "energy_above_hull_meV_per_atom": 276, "magnetic_order": "none"}, "run_times": {"this_property": ["Our DFT code, r²SCAN DFPT permittivity and Born charges with their ground state (8 atoms, 96 k-points, further k-points of its own for the field's response): 7 s on 16 vCPUs (AMD EPYC).", "pydefect, image-charge correction: 3 s on 4 vCPUs (AMD EPYC).", "Its runs, timed or not, include those on its reference."]}}